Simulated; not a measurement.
{"formula": "Sm3FeO6", "space_group": "Cmc2_1", "property": "magnetic ground state among collinear orders", "method": {"name": "r²SCAN+U (U = 2.5 eV on Fe)", "program": "our DFT code", "known_error": "On oxides and halides with a U in our tests, it told rightly whether a magnet has a net moment or is an antiferromagnet in 158 of 184, missed measured ordered moments by 0.3 μB on average, and gave an order to 10 of 11 that really have none. Its competing phases and elements may have used one too. Put on one zero, their energies agreed within 0.13 meV per atom in nine of ten, but about one magnetic run in fifty ended in another state."}, "notes": ["The moments are spins alone, and a site's is that within a sphere whose radius is about 0.4 of its atom's shortest bond.", "A label such as O1 counts that element's sites, in the structure's order.", "Sm is calculated as trivalent, with its 4f electrons held in the core, so their moment and levels are left out. Its PAW file is pslibrary's, regenerated with an added f projector that was set by agreement with VASP.", "Sm's empty 4f level may really lie below the conduction band, and narrow the gap.", "In our tests on oxides, the gap in r²SCAN with a U missed measured ones by 0.5 eV on average, and was about as often too wide as too narrow."], "caution": "Some of these results are doubtful; see the notes after them.", "structure": {"cell": {"a": 9.068, "b": 11.37, "c": 5.557}, "sites": [["Sm", "4a", 0, 0.1033, 0], ["Sm", "8b", 0.1926, 0.3943, 0.0454], ["Fe", "4a", 0, 0.308, 0.5762], ["O", "4a", 0, 0.2837, 0.2403], ["O", "4a", 0, 0.46, 0.7211], ["O", "8b", 0.156, 0.2382, 0.7513], ["O", "8b", 0.1601, 0.0143, 0.2735]], "relaxed_in": "r²SCAN+U (U = 2.5 eV on Fe)", "starting_structure": "a calculated one from the Materials Project"}, "values": {"magnetic_order_without_4f_moments": "ferromagnetic", "kind_of_order_is_decided_in_this_method": true, "net_moment_without_4f_moments_μB_per_formula_unit": 5.0, "magnetisation_without_4f_moments_T": 0.41, "site_moments_without_4f_moments_μB": {"Fe": 3.74, "O1": 0.14, "O2": 0.18, "O3": 0.18}, "list_of_orders": [{"order": "parallel spins", "energy_meV_per_magnetic_atom": 0}, {"order": "spins opposed in none of the Fe–Fe pairs at 5.17 Å, half at 5.48 Å and half at 7.27 Å", "energy_meV_per_magnetic_atom": 0.8}, {"order": "spins opposed in 1/4 of the Fe–Fe pairs at 5.17 Å, 1/4 at 5.48 Å and 1/4 at 7.27 Å", "energy_meV_per_magnetic_atom": 1.3}, {"order": "spins opposed in none of the Fe–Fe pairs at 5.17 Å, all at 5.48 Å and all at 7.27 Å", "energy_meV_per_magnetic_atom": 1.8}, {"order": "spins opposed in all of the Fe–Fe pairs at 5.17 Å, none at 5.48 Å and all at 7.27 Å", "energy_meV_per_magnetic_atom": 2.5}]}, "ground_state": {"method": "r²SCAN+U", "program": "our DFT code", "energy_above_hull_meV_per_atom": 9}, "notes_on_the_results": {"notes": ["By their coarse meshes of k-points, the list's energies can be several meV off.", "This is the lowest state found from 11 collinear starts. The list's distances and energies, per Fe, are from rougher runs with fewer k-points, on the structure relaxed from parallel spins. With the full k-points, and relaxed only where that promised a gain, the best other state lies 0.8 meV per Fe higher. The list leaves out further states, from +2.7 up."]}}